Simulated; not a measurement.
{"formula": "CrNiGe", "space_group": "P-62m", "property": "Bader charges", "method": {"name": "r²SCAN, with Bader's analysis of the density", "program": "our DFT code", "known_error": "In our tests on over 100 crystals, our DFT code's and VASP's mean charges of an element differed by 0.01 e in the median, and by about 0.3 e at most, in perchlorates, where our DFT code's match a calculation with all the electrons."}, "notes": ["Sites are numbered by element in the order of the structure's list, and are given only where an element's atoms differ by 0.05 e or more.", "A range is over the atoms of one site, which the magnetic order or its distortion makes unlike.", "A Bader charge is not an oxidation state: in a salt it's usually smaller, and in an alloy it also counts how the atoms share the space.", "Our own script averages the atoms' charges, and gives any maximum of the density on a bond between two like atoms of a non-metal or metalloid to those atoms.", "Electrons between the atoms, as in an electride, count as an atom's unless the density has a maximum there.", "The remaining notes are on the crystal's structure and ground state.", "r²SCAN can give a metal moments that are too large, or that the real one lacks, and can choose the wrong order.", "r²SCAN's large moments on Cr made several metals' volumes over 5% too large in our tests."], "caution": "The crystal's structure or ground state is in some doubt; see the notes after the results.", "structure": {"cell": {"a": 6.103, "c": 3.724}, "sites": [["Cr", "3f", 0.423, 0, 0], ["Ni", "3g", 0.7554, 0, 0.5], ["Ge", "1a", 0, 0, 0], ["Ge", "2d", "1/3", "2/3", 0.5]], "relaxed_in": "r²SCAN", "starting_structure": "a calculated one from the Open Quantum Materials Database"}, "values": {"mean_charges_e": {"Cr": 0.86, "Ni": -0.32, "Ge": -0.54}, "charges_of_unlike_sites_e": {"Ge1": -0.33, "Ge2": {"from": -0.68, "to": -0.6}}, "mean_basin_volumes_Å3": {"Cr": 11.3, "Ni": 12.6, "Ge": 16.1}}, "ground_state": {"method": "r²SCAN", "program": "our DFT code", "energy_above_hull_meV_per_atom": 0, "magnetic_order": "antiferromagnetic"}, "notes_on_the_results": {"notes": ["The remaining notes are on the crystal's structure and ground state.", "A non-collinear magnetic order, of which none was calculated, is likely to be lower.", "In its magnetic order, a distortion strains the crystal by up to 0.7% and shifts atoms by up to 0.06 Å, which is averaged out in the structure that is given."]}, "run_times": {"this_property": ["Our DFT code, r²SCAN single point with Bader charges (18 atoms, 416 k-points, spin-polarised): 3.5 min on 16 vCPUs (AMD EPYC)."]}}